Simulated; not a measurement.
{"formula": "Mg3BiSb", "space_group": "P2_1/m", "property": "electric field gradients and quadrupole couplings", "method": {"name": "r²SCAN+rVV10", "program": "dft", "known_error": "In our tests on 74 crystals, 83 quadrupole couplings of various elements lay typically 10% from the measured ones, and within 25% four times in five, though small ones can be far off."}, "notes": ["The gradients are for atoms at rest. Vzz is the tensor's principal value of largest size. A coupling is the size of eQVzz/h, for the isotope's tabulated quadrupole moment Q (Stone, IAEA, INDC(NDS)-0833, 2021, and for Bi arXiv:2503.19488). A site's number counts its element's sites in the structure's order. The gradients are calculated with harder PAW data than usual, which can change the gradients at elements other than Bi by about a tenth.", "Spin–orbit coupling is left out, which can move the gradients at and beside Bi and Sb. In our tests it moved some heavy elements' by next to nothing, and Bi's in Bi₂Se₃ by over half.", "The remaining notes are on the crystal's structure and ground state.", "The ground state's two gaps alone don't show whether spin–orbit coupling has inverted the bands.", "Without spin–orbit coupling, the gap in r²SCAN+rVV10 of a compound of Pb, Bi or Po can be far wider than the real one, as it is in PbTe and Bi₂Te₃.", "With spin–orbit coupling a gap in r²SCAN+rVV10 is usually too narrow, unless the bands are inverted, so it needn't be nearer the real one than the gap without."], "caution": "The crystal's structure or ground state is in some doubt; see the notes after the results.", "values": {"sites": {"Mg1": {"Vzz_1e21_V_per_m2": -0.85, "asymmetry": 0.0, "isotope": "25Mg", "quadrupole_coupling_size_MHz": 4.1, "highest_NQR_line_MHz": 1.23}, "Mg2": {"Vzz_1e21_V_per_m2": -1.58, "asymmetry": 0.63, "isotope": "25Mg", "quadrupole_coupling_size_MHz": 7.6, "highest_NQR_line_MHz": 2.14}, "Mg3": {"Vzz_1e21_V_per_m2": -1.22, "asymmetry": 0.32, "isotope": "25Mg", "quadrupole_coupling_size_MHz": 5.86, "highest_NQR_line_MHz": 1.72}, "Bi": {"Vzz_1e21_V_per_m2": 22.3, "asymmetry": 0.54, "Vzz_axis": "at 83° to its shortest bond (to Mg)", "isotope": "209Bi", "quadrupole_coupling_size_MHz": 228, "highest_NQR_line_MHz": 37.0}, "Sb": {"Vzz_1e21_V_per_m2": 4.06, "asymmetry": 0.73, "isotope": "121Sb", "quadrupole_coupling_size_MHz": 53.3, "highest_NQR_line_MHz": 14.7}}}, "structure": {"cell": {"a": 6.697, "b": 4.703, "c": 9.399, "beta": 92.25}, "sites": [["Mg", "2e", 0.0009, 0.25, 0.1502], ["Mg", "2e", 0.4782, 0.25, 0.622], ["Mg", "2e", 0.5141, 0.25, 0.139], ["Bi", "2e", 0.77, 0.25, 0.3965], ["Sb", "2e", 0.7499, 0.25, 0.8874]], "relaxed_in": "r²SCAN+rVV10", "starting_structure": "a calculated one from the Alexandria database"}, "ground_state": {"method": "r²SCAN+rVV10", "program": "dft", "energy_above_hull_meV_per_atom": 31, "magnetic_order": "none"}, "notes_on_the_results": {"notes": ["By Löwdin's projections, Bi's p orbital along the axis of Vzz holds 1.48 electrons, and the two across it 1.58 each on average. These counts move charge from anions to cations, so they compare only between sites with like neighbours, and to about 0.03 electron. In our tests an imbalance of under 0.2 electron followed the gradient poorly.", "The remaining notes are on the crystal's structure and ground state.", "Another structure of this formula, one from the Materials Project in space group P3m1, lies 26 meV per atom below the crystal."]}, "run_times": {"this_property": ["r²SCAN+rVV10 single point with electric field gradients (10 atoms, 140 k-points, 800 eV cutoff): 21 s on 16 vCPUs (AMD EPYC).", "r²SCAN+rVV10 single point (10 atoms, 140 k-points): 10 s on 16 vCPUs (AMD EPYC).", "Together these used 8.3 vCPU-minutes."]}}